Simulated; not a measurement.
{"formula": "SiBPN4", "space_group": "R3", "property": "effective masses", "method": {"name": "r²SCAN without spin–orbit coupling or phonons, as the bare bands' conductivity masses, averaged over each edge's carriers at 300 K", "program": "The DFT code and BoltzTraP2 26.3.1", "known_error": "In our tests against HSE06 with spin–orbit coupling, r²SCAN's mean masses were 8% off for the electrons of 12 semiconductors and 13% off for the holes of nine, which were mostly too light."}, "notes": ["A carrier's mass is the harmonic mean over directions.", "The distance to the next band is the least at one k-point, among the states within 0.1 eV of the edge.", "Coordinates of k are in the reciprocal axes of the conventional cell.", "The remaining notes are on the crystal's structure and ground state.", "The gap in r²SCAN is typically 20 to 30% too narrow, by our tests."], "values": {"electron_mass_mₑ": 1.8, "electron_masses_by_direction_mₑ": {"in the ab plane": 2.1, "along c": 1.4}, "electron_density_of_states_mass_mₑ": 6.0, "effective_density_of_conduction_states_at_300_K_per_cm3": 3.7e+20, "conduction_bottom_at": "near k = (0.28, −0.01, 1.39)", "distance_to_the_next_conduction_band_eV": 1.5, "hole_mass_mₑ": 1.3, "hole_masses_by_direction_mₑ": {"in the ab plane": 1.9, "along c": 0.75}, "hole_density_of_states_mass_mₑ": 2.1, "effective_density_of_valence_states_at_300_K_per_cm3": 7.7e+19, "valence_top_at": "near k = (0, 0.01, 0.68)", "distance_to_the_next_valence_band_eV": 0.65}, "structure": {"cell": {"a": 4.579, "c": 13.552}, "sites": [["Si", "3a", 0, 0, 0], ["B", "3a", 0, 0, 0.3869], ["P", "3a", 0, 0, 0.7675], ["N", "3a", 0, 0, 0.88], ["N", "9b", 0.0115, 0.3212, 0.3848]], "relaxed_in": "r²SCAN", "starting_structure": "a calculated one from the Alexandria database"}, "ground_state": {"method": "r²SCAN", "program": "dft", "energy_above_hull_meV_per_atom": 26, "magnetic_order": "none"}, "run_times": {"this_property": ["r²SCAN single point with band energies, 6 runs (7 atoms, 100 k-points): from 6 s (bands at 2 k-points) to 20 s (bands at 274 k-points) on 4 vCPUs (AMD EPYC), summing to 76 s.", "BoltzTraP2, band interpolation and Boltzmann transport (7 atoms, 3 bands, 609 irreducible k-points): 9 s on 4 vCPUs (AMD EPYC).", "Together these used 5.7 vCPU-minutes."]}}